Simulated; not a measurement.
{"formula": "BaSrMgGa", "space_group": "F-43m", "property": "plasma frequency and Fermi velocity", "method": {"name": "r²SCAN", "program": "The DFT code and BoltzTraP2 26.3.1", "known_error": "In our tests on 28 metals, its plasma frequencies missed the measured ones by 13% in the median and were mostly too high, most of all in the magnets Fe and FeSn, at 1.7 and 2.6 times the measured."}, "notes": ["BoltzTraP2 interpolated the bands from 145 irreducible k-points. The sums over the Fermi surface are at 300 K, without spin–orbit coupling. The plasma frequency is Drude's, unscreened. All electrons are taken to have one mean free path λ, which isn't calculated. Correlations that make electrons heavier are left out."], "structure": {"cell": {"a": 8.224}, "sites": [["Ba", "4a", 0, 0, 0], ["Sr", "4b", 0.5, 0.5, 0.5], ["Mg", "4c", 0.25, 0.25, 0.25], ["Ga", "4d", 0.75, 0.75, 0.75]], "relaxed_in": "r²SCAN", "starting_structure": "a calculated one from the Alexandria database"}, "values": {"plasma_frequency_eV": 3.86, "rms_fermi_velocity_1e5_m_per_s": 4.46, "resistivity_times_mean_free_path_1e-16_ohm_m2": 16.8}, "ground_state": {"method": "r²SCAN", "program": "dft", "energy_above_hull_meV_per_atom": 109, "magnetic_order": "none"}, "notes_on_the_results": {"notes": ["On their own k-mesh, these sums have 1.00 states per eV and atom at the Fermi level."]}, "run_times": {"this_property": ["r²SCAN single point with band energies, 5 runs (4 atoms, 7×7×7 k-mesh): from 11 s (bands at 29 k-points) to 26 s (bands at 320 k-points) on 4 vCPUs (AMD EPYC), summing to 92 s.", "BoltzTraP2, band interpolation and Boltzmann transport, 3 runs (4 atoms): from 6 s (3 bands, 29 irreducible k-points) to 8 s (4 bands, 72 irreducible k-points) on 4 vCPUs (AMD EPYC), summing to 21 s.", "Together these used 7.5 vCPU-minutes."]}}